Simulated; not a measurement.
{"formula": "Ag2NiPdO4", "space_group": "P2/m", "property": "electric field gradients and quadrupole couplings", "method": {"name": "r²SCAN+U (U = 2.4 eV on Ni)", "program": "our DFT code", "known_error": "In our tests on 74 crystals, none a known magnet or with a U, 83 quadrupole couplings lay typically 10% from the measured ones, but small ones can be far off, and in four salts with nearly degenerate d orbitals Fe's Mössbauer splittings were mostly 1.6 to 3 times too large."}, "notes": ["The gradients are for atoms at rest. Vzz is the tensor's principal value of largest size. A coupling is the size of eQVzz/h, for the isotope's tabulated quadrupole moment Q (Stone, IAEA, INDC(NDS)-0833, 2021). A site's number counts its element's sites in the structure's order.", "The gradient at Ni is less sure than the known error says. In our repeats of gradients over 0.3 × 10²¹ V/m² that passed our other checks, our DFT code's and VASP's sizes differed by over a quarter at 17 of 48 sites of Ni and 12 of 44 of Ir, against 4% of all others.", "The gradients are those of the magnetic state, whose order, uneven filling of the orbitals or slight distortion can give a site a gradient or an asymmetry that the structure's symmetry forbids. Where it makes a site's atoms differ, the largest is given. An NQR line leaves out the hyperfine field of that order, which would split it.", "The remaining notes are on the crystal's structure and ground state.", "r²SCAN+U can choose the wrong magnetic order, or give one to a crystal that really has none."], "caution": "Some of these results are doubtful; see the notes after them.", "structure": {"cell": {"a": 5.28, "b": 3.045, "c": 6.454, "beta": 106.17}, "sites": [["Ag", "1a", 0, 0, 0], ["Ag", "1e", 0.5, 0.5, 0], ["Ni", "1f", 0, 0.5, 0.5], ["Pd", "1g", 0.5, 0, 0.5], ["O", "2m", 0.1158, 0, 0.3347], ["O", "2n", 0.3975, 0.5, 0.664]], "relaxed_in": "r²SCAN+U (U = 2.4 eV on Ni)", "starting_structure": "a calculated one, made by putting other elements into a structure from the Materials Project or the Crystallography Open Database and relaxing it with the learned potential PET-OMat"}, "values": {"sites": {"Ag1": {"Vzz_1e21_V_per_m2": -18.3, "asymmetry": 0.39}, "Ag2": {"Vzz_1e21_V_per_m2": -16.5, "asymmetry": 0.34}, "Ni": {"Vzz_1e21_V_per_m2": 3.64, "asymmetry": 0.15, "isotope": "61Ni", "quadrupole_coupling_size_MHz": 14.3, "highest_NQR_line_MHz": 7.16}, "Pd": {"Vzz_1e21_V_per_m2": null}, "O1": {"Vzz_1e21_V_per_m2": 9.33, "asymmetry": 0.72, "Vzz_axis": "towards a neighbouring Pd", "isotope": "17O", "quadrupole_coupling_size_MHz": 5.77, "highest_NQR_line_MHz": 1.6}, "O2": {"Vzz_1e21_V_per_m2": -9.56, "asymmetry": 0.05, "Vzz_axis": "towards a neighbouring Ni", "isotope": "17O", "quadrupole_coupling_size_MHz": 5.92, "highest_NQR_line_MHz": 1.77}}}, "ground_state": {"method": "r²SCAN+U", "program": "our DFT code", "energy_above_hull_meV_per_atom": 0, "magnetic_order": "antiferromagnetic"}, "notes_on_the_results": {"notes": ["In 10²¹ V/m², Vzz comes out as −6.86 (asymmetry 0.26) at Pd. That isn't given as a value, since it's what is left of large parts that cancel, on which our codes have disagreed.", "By Löwdin's projections, O1's p orbital along the axis of Vzz holds 1.53 electrons, and the two across it 1.77 each on average; O2's p orbital along the axis of Vzz holds 1.81 electrons, and the two across it 1.58 each on average. These counts move charge from anions to cations, so they compare only between sites with like neighbours, and to about 0.03 electron. In our tests such counts followed large changes of a gradient, but not always those of about 10%.", "At Ag1, Ag2 and Ni, a coarser mesh of k-points may change the gradient by up to a quarter, or by 0.04 × 10²¹ V/m² where it is small.", "The remaining notes are on the crystal's structure and ground state.", "The electrons with a U may settle in several states, and this is the lowest that a search found in this cell.", "The crystal comes out as a metal with its U, which suits insulators: a U favours moments, and an order of charges or orbitals that would open a gap can be missed."]}, "run_times": {"this_property": ["Our DFT code, r²SCAN+U single point with electric field gradients, 2 runs (16 atoms, spin-polarised): 48 s (480 k-points) and 98 s (960 k-points) on 16 vCPUs (AMD EPYC).", "Our DFT code, r²SCAN+U single point (16 atoms, 440 k-points, spin-polarised): 64 s on 16 vCPUs (AMD EPYC).", "Together these used 56 vCPU-minutes."]}}